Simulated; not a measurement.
{"formula": "Y3Al5O12", "space_group": "Ia-3d", "property": "the elastic constants, and the bulk, shear and Young's moduli", "method": {"name": "small strains, starting from the crystal as relaxed in RPBE", "program": "our DFT code", "run_in": "RPBE", "as_run": ["Our DFT code strained the relaxed crystal, in RPBE."], "in_general": "The cell is strained slightly along each independent direction, its atoms are relaxed, and the elastic constants are read from the stresses, in the ground state's own method and magnetic order. The moduli are Hill's means for a dense polycrystal at 0 K. They say how a perfect crystal gives at first, and nothing of when it yields or breaks. Our DFT code, VASP or ABINIT gives the forces and stresses, and our own scripts fit the constants to them. Outside our DFT code they also relax the atoms, and they correct VASP's stress for its cutoff."}, "notes": ["Our DFT code strained the relaxed crystal, in RPBE."], "values": {"bulk_modulus_in_GPa": 157, "shear_modulus_in_GPa": 98, "Young's_modulus_in_GPa": 243}, "structure": {"cell": {"a": 12.21}, "sites": [["Y", "24c", 0.125, 0, 0.25], ["Al", "16a", 0, 0, 0], ["Al", "24d", 0.375, 0, 0.25], ["O", "96h", 0.03, 0.0498, 0.6494]], "relaxed_in": "RPBE", "starting_structure": "a measured one from the Crystallography Open Database"}, "notes_on_the_results": {"notes": ["Elastic constants in GPa (atoms relaxed under strains of about 1%): C₁₁ = 280, C₁₂ = 95.0, C₄₄ = 101.", "A polycrystal, by Hill's mean: bulk modulus 157 GPa, shear modulus 97.8 GPa, Young's modulus 243 GPa, Poisson's ratio 0.24."]}, "run_times": {"this_calculation": ["Our DFT code, RPBE relaxation in a fixed cell for the elastic constants, 2 runs (80 atoms, 3×3×3 k-mesh, 5 steps): 23 to 26 s each on 16 vCPUs (AMD EPYC)."]}}